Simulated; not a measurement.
{"formula": "Ba2Mn(AsO4)2", "space_group": "P2_1/c", "property": "surface energy and band edges", "of": {"face": "(1 0 -2)", "termination": "half a plane of O, with Ba at 0.52 Å, O at 0.71 Å, half a plane of O at 1.01 Å, As at 1.35 Å, Ba at 1.89 Å, O at 2.22 Å, MnO at 2.38 Å, AsO2 at 2.58 Å, O at 2.89 Å, O at 3.28 Å, AsO2 at 3.59 Å, MnO at 3.79 Å, O at 3.95 Å, Ba at 4.28 Å, As at 4.81 Å, 2 O at 5.18 Å, O at 5.46 Å, Ba at 5.65 Å, Ba at 5.73 Å, O at 5.92 Å, 2 O at 6.19 Å and As at 6.56 Å beneath it as cut"}, "method": {"name": "r²SCAN+U (U = 1.7 eV on Mn) on a slab", "program": "dft"}, "notes": ["The cut isn't flat, but goes round some atoms.", "The cut breaks 12.4 Ba–O (2.66 to 2.88 Å) and 4.9 Mn–O (2.22 to 2.49 Å) bonds per nm², for the two new faces together.", "With a U, the d or f electrons at a face may have several states, and no other was sought.", "The slab is bare and stoichiometric. A learned potential (PET-OMat) chose its cut and starting positions, from which r²SCAN+U relaxed it, with its middle held.", "The remaining notes are on the crystal's structure and ground state.", "In our tests on oxides of divalent Mn or Ni, the gap in r²SCAN with a U was mostly too narrow, by up to 1.8 eV.", "r²SCAN+U can choose the wrong magnetic order, or give one to a crystal that really has none."], "caution": "Some of these results are doubtful; see the notes after them.", "structure": {"cell": {"a": 5.5, "b": 9.219, "c": 17.485, "beta": 107.91}, "sites": [["Ba", "4e", 0.0285, 0.1637, 0.2683], ["Ba", "4e", 0.1886, 0.6983, 0.9796], ["Mn", "4e", 0.4085, 0.0173, 0.1379], ["As", "4e", 0.1793, 0.0925, 0.9237], ["As", "4e", 0.4214, 0.1045, 0.6626], ["O", "4e", 0.1207, 0.6463, 0.6296], ["O", "4e", 0.2093, 0.103, 0.0217], ["O", "4e", 0.2446, 0.0346, 0.5736], ["O", "4e", 0.2357, 0.5731, 0.3898], ["O", "4e", 0.265, 0.6079, 0.8317], ["O", "4e", 0.3059, 0.2278, 0.1719], ["O", "4e", 0.3793, 0.0037, 0.7387], ["O", "4e", 0.3903, 0.2025, 0.8992]], "relaxed_in": "r²SCAN+U (U = 1.7 eV on Mn)", "starting_structure": "a calculated one from the Materials Project", "slab": {"atoms": 104, "thickness_A": 10.4, "surface_cell": {"a": 9.22, "b": 17.56, "gamma": 90.0}}}, "values": {"surface_energy_J_per_m2": null, "ionisation_energy_eV": null, "electron_affinity_eV": null}, "ground_state": {"method": "r²SCAN+U", "program": "dft", "energy_above_hull_meV_per_atom": 5, "magnetic_order": "antiferromagnetic"}, "notes_on_the_results": {"notes": ["More than 3.5 Å below the face, neighbouring atoms move 0.5 Å against each other as the slab relaxes, so it may no longer be a piece of this crystal. So its figures are unreliable, and none is given as a value."], "on_the_method": {"known_error": "None applies, since it gives no value."}}, "run_times": {"this_property": ["The learned potential PET-OMat, first guess at the structure, which DFT may not use (104 atoms): 17 s on 4 vCPUs (AMD EPYC).", "The learned potential PET-OMat, screening and relaxations of candidate slabs, 6 runs: from 7 s (at most 96 atoms) to 8.5 min (at most 200 atoms, 3 faces) on 16 vCPUs, summing to 18 min.", "r²SCAN+U relaxation in a fixed cell (104 atoms, 4 k-points, spin-polarised, cell with vacuum, 6 steps): 9 s on one H100 GPU.", "r²SCAN+U single point, 2 runs (104 atoms, spin-polarised): 52 s (18 k-points) and 2.6 min (6 k-points, cell with vacuum) on 16 vCPUs.", "r²SCAN+U single point, 2 runs (104 atoms, spin-polarised): 5 s (12 k-points) and 5 s (18 k-points) on one H100 GPU.", "r²SCAN+U relaxation in a fixed cell, 4 runs (spin-polarised, cell with vacuum): from 73 s (104 atoms, 2 k-points, 6 steps) to 15 min (208 atoms, 4 k-points, 9 steps) on 16 vCPUs, summing to 25 min.", "r²SCAN+U single point, 4 runs (6 k-points, spin-polarised, cell with vacuum): from 3.6 min (104 atoms) to 15 min (208 atoms) on 16 vCPUs, summing to 28 min.", "r²SCAN+U single point with band energies, 4 runs (spin-polarised): from 16 s (104 atoms, 4 k-points, bands at 1 k-point) to 44 min (208 atoms, 6 k-points, bands at 12 k-points, cell with vacuum) on 16 vCPUs, summing to 58 min.", "HSE06 single point with band energies (104 atoms, 4 k-points, bands at 1 k-point, spin-polarised): 2.7 min on 32 vCPUs (AMD EPYC).", "Together these used 37 vCPU-hours and 18 s of an H100.", "These runs were for 3 cuts of its faces together."]}}